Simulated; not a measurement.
{"formula": "Cu2BeGeSe4", "space_group": "I-42m", "property": "shifts of the vibrations at Γ with pressure", "method": {"name": "harmonic modes at Γ, from force constants by perturbation theory in r²SCAN, in cells with 2% less and more volume, with the shape and atoms relaxed", "program": "The DFT code, with our own scripts for the modes and their slopes", "known_error": "In our only test on a metal, Sb, the slope was nearly twice the measured one, while in 14 insulators without moments, half of 62 measured slopes, all under 10 cm⁻¹ per GPa, were met within 0.4."}, "notes": ["A Grüneisen parameter is −d ln ν/d ln V, and a slope is that times the frequency over the bulk modulus, both at zero pressure and 0 K.", "In our tests, two codes' Grüneisen parameters differed by up to 0.15 for lines above 170 cm⁻¹, and mostly by up to 0.4 for those from 90 to 150, and none under 90 was compared. For a line near 90 cm⁻¹ that pressure softens fast, they were −5.9 and −4.4.", "In our tests on 20 non-magnetic metals in r²SCAN, 1.5 times the k-points along each axis changed the highest line's Grüneisen parameter by 3% or less in 18, and by 10 and 14% in the other two.", "The k-points can move a metal's low modes far: in our tests a denser mesh raised one by half in one metal, and made a large imaginary one real in another.", "The remaining notes are on the crystal's structure and ground state.", "r²SCAN puts Cu's and Ag's filled d levels too high, so such a compound's gap is typically 0.6 to 1.1 eV too narrow, and can close."], "caution": "Some of these results are doubtful; see the notes after them.", "values": {"highest_mode_slope_cm-1_per_GPa": 11.6, "highest_mode_gruneisen_parameter": 1.68, "least_gruneisen_parameter_of_modes_from_50_cm-1": -0.8, "modes": [{"frequency_cm-1": 77, "symmetry": "E", "allowed_in": "Raman and infrared", "gruneisen_parameter": -0.8, "slope_cm-1_per_GPa": -0.8, "kinetic_energy_and_motion": "Se 46%, Cu 33%, Ge 19%"}, {"frequency_cm-1": 80, "symmetry": "B1", "allowed_in": "Raman", "gruneisen_parameter": 0.8, "slope_cm-1_per_GPa": 0.9, "kinetic_energy_and_motion": "Cu 70%, Se 30%"}, {"frequency_cm-1": 103, "symmetry": "E", "allowed_in": "Raman and infrared", "gruneisen_parameter": 0.3, "slope_cm-1_per_GPa": 0.5, "kinetic_energy_and_motion": "Cu 61%, Se 35%"}, {"frequency_cm-1": 125, "symmetry": "B2", "allowed_in": "Raman and infrared", "gruneisen_parameter": 0.0, "slope_cm-1_per_GPa": 0.0, "kinetic_energy_and_motion": "Se 60%, Ge 31%"}, {"frequency_cm-1": 176, "symmetry": "B2", "allowed_in": "Raman and infrared", "gruneisen_parameter": 2.23, "slope_cm-1_per_GPa": 5.5, "kinetic_energy_and_motion": "Cu 72%, Se 27%; stretches Cu–Se"}, {"frequency_cm-1": 176, "symmetry": "A1", "allowed_in": "Raman", "gruneisen_parameter": 1.63, "slope_cm-1_per_GPa": 4.0, "kinetic_energy_and_motion": "Se 100%"}, {"frequency_cm-1": 182, "symmetry": "E", "allowed_in": "Raman and infrared", "gruneisen_parameter": 2.0, "slope_cm-1_per_GPa": 5.1, "kinetic_energy_and_motion": "Se 54%, Cu 41%; stretches Cu–Se"}, {"frequency_cm-1": 187, "symmetry": "A2", "allowed_in": "neither Raman nor infrared", "gruneisen_parameter": 1.46, "slope_cm-1_per_GPa": 3.8, "kinetic_energy_and_motion": "Se 100%; stretches Cu–Se"}, {"frequency_cm-1": 197, "symmetry": "E", "allowed_in": "Raman and infrared", "gruneisen_parameter": 2.14, "slope_cm-1_per_GPa": 5.9, "kinetic_energy_and_motion": "Se 60%, Cu 40%; stretches Cu–Se"}, {"frequency_cm-1": 202, "symmetry": "A1", "allowed_in": "Raman", "gruneisen_parameter": 1.44, "slope_cm-1_per_GPa": 4.0, "kinetic_energy_and_motion": "Se 100%"}, {"frequency_cm-1": 234, "symmetry": "B1", "allowed_in": "Raman", "gruneisen_parameter": 1.87, "slope_cm-1_per_GPa": 6.1, "kinetic_energy_and_motion": "Se 70%, Cu 30%; stretches Cu–Se"}, {"frequency_cm-1": 243, "symmetry": "E", "allowed_in": "Raman and infrared", "gruneisen_parameter": 1.5, "slope_cm-1_per_GPa": 5.1, "kinetic_energy_and_motion": "Ge 59%, Se 41%"}, {"frequency_cm-1": 247, "symmetry": "B2", "allowed_in": "Raman and infrared", "gruneisen_parameter": 1.67, "slope_cm-1_per_GPa": 5.8, "kinetic_energy_and_motion": "Ge 52%, Se 46%"}, {"frequency_cm-1": 409, "symmetry": "E", "allowed_in": "Raman and infrared", "gruneisen_parameter": 2.02, "slope_cm-1_per_GPa": 11.5, "kinetic_energy_and_motion": "Be 95%; stretches Be–Se"}, {"frequency_cm-1": 491, "symmetry": "B2", "allowed_in": "Raman and infrared", "gruneisen_parameter": 1.68, "slope_cm-1_per_GPa": 11.6, "kinetic_energy_and_motion": "Be 91%; stretches Be–Se"}], "bulk_modulus_GPa": 72, "percent_change_of_axes_for_1_percent_of_volume": {"a": 0.35, "c": 0.29}}, "structure": {"cell": {"a": 5.382, "c": 11.213}, "sites": [["Cu", "4d", 0, 0.5, 0.25], ["Be", "2a", 0, 0, 0], ["Ge", "2b", 0, 0, 0.5], ["Se", "8i", 0.238, 0.238, 0.1225]], "relaxed_in": "r²SCAN", "starting_structure": "a calculated one, made by putting other elements into a structure from the Materials Project or the Crystallography Open Database and relaxing it with the learned potential PET-OMat"}, "ground_state": {"method": "r²SCAN", "program": "dft", "energy_above_hull_meV_per_atom": 36, "magnetic_order": "none"}, "notes_on_the_results": {"notes": ["If it's really a metal, free electrons largely hide the infrared lines.", "A separate calculation of its harmonic spectrum, by frozen waves, found no imaginary mode at its own wavevectors."]}, "run_times": {"this_property": ["r²SCAN relaxation in a fixed cell, 5 runs (8 atoms, 600 k-points): from 10 s to 20 s (both of those: 1 step) on 16 vCPUs, summing to 72 s.", "r²SCAN DFPT Γ-point phonons with their ground state, 3 runs (8 atoms, 600 k-points): 9.4 to 10 min each on 16 vCPUs (AMD EPYC), summing to 29 min.", "Together these used 8.1 vCPU-hours."]}}